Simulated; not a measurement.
{"formula": "Pt4Au", "space_group": "R-3m", "property": "electric field gradients and quadrupole couplings", "method": {"name": "r²SCAN", "program": "dft", "known_error": "These runs use's own PAW data, which differ from the ground state's."}, "notes": ["The gradients are for atoms at rest. Vzz is the tensor's principal value of largest size. A coupling is the size of eQVzz/h, for the isotope's tabulated quadrupole moment Q (Stone, IAEA, INDC(NDS)-0833, 2021). A site's number counts its element's sites in the structure's order.", "Spin–orbit coupling is left out, which can move the gradients at and beside Pt and Au. In our tests it moved some heavy elements' by next to nothing, and Bi's in Bi₂Se₃ by over half."], "caution": "Some of these results are doubtful; see the notes after them.", "values": {"sites": {"Pt1": {"Vzz_1e21_V_per_m2": -1.91, "asymmetry": 0.0}, "Pt2": {"Vzz_1e21_V_per_m2": -4.87, "asymmetry": 0.0}, "Au": {"Vzz_1e21_V_per_m2": -1.09, "asymmetry": 0.0, "Vzz_axis": "along c", "isotope": "197Au", "quadrupole_coupling_size_MHz": 14.4, "highest_NQR_line_MHz": 7.19}}}, "structure": {"cell": {"a": 2.795, "c": 34.812}, "sites": [["Pt", "6c", 0, 0, 0.1993], ["Pt", "6c", 0, 0, 0.4018], ["Au", "3a", 0, 0, 0]], "relaxed_in": "r²SCAN", "starting_structure": "a guess, made by putting other elements into another crystal's structure, and relaxing or resizing it with learned potentials"}, "ground_state": {"method": "r²SCAN", "program": "dft", "energy_above_hull_meV_per_atom": 25, "magnetic_order": "none"}, "notes_on_the_results": {"notes": ["At Au, a coarser mesh of k-points changes the gradient by 14%.", "By Löwdin's projections in the DFT code, Au's d orbitals hold 9.72 electrons, and dxy + dx²−y² − (dxz + dyz)/2 − dz² is +0.02, with z along the axis of Vzz. These counts move charge from anions to cations, so they compare only between sites with like neighbours, and to about 0.03 electron. A positive imbalance makes Vzz more positive, but uneven p orbitals, which aren't counted, often outweigh it.", "The gradient at Pt1 and Pt2 is what is left of large parts that cancel.", "The gradient at Au is less sure than the known error says. Those of linear gold(I) were 11 to 38% too small, and those of square-planar gold(III) up to 1.9 mm/s off, most of all where the measured one is near zero.", "At Pt1 and Pt2, a coarser mesh of k-points may change the gradient by up to a quarter, or by 0.04 × 10²¹ V/m² where it is small.", "We haven't compared a gradient at Pt1 and Pt2 with measurement, so the known error doesn't cover it."]}, "run_times": {"this_property": ["r²SCAN single point with electric field gradients (5 atoms, 5,400 k-points): 85 s on 4 vCPUs (Intel Xeon).", "r²SCAN single point with electric field gradients on a coarser k-mesh as a check (5 atoms, 2,704 k-points): 26 s on 4 vCPUs (Intel Xeon).", "r²SCAN single point (5 atoms, 1,323 k-points): 13 s on 4 vCPUs (AMD EPYC).", "Together these used 8.3 vCPU-minutes."]}}